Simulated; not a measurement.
{"series": "H₂ through openings in monolayer 1H-WS₂", "what_changes": "the opening", "about": "These values are gathered from the members' own records, and the series may have further members that aren't given here. A pair of members is compared in the methods that have both. The methods disagree on it if two put it in opposite orders, each by more than any stated margin, and it's otherwise too close to tell if one is within that margin. Signs are counted likewise. A percentage is null where the mean size is within the margin. Agreement between methods doesn't show that they're right.", "quantities": [{"quantity": "the lowest unbonded minimum that was found at the opening before any hump of the way through, from above, over the free gas and the empty sheet (negative where it binds), in eV", "methods_and_checks": ["Plane-wave PAW DFT in VASP 6.6.1, on a neutral, free-standing sheet. r²SCAN+rVV10 (in TaS₂ and NbS₂, rev-vdW-DF2) relaxed the minima and paths, which the learned potential PET-MAD-S 1.6 proposed, and the other functionals are single points at its structures. Energies are static, with no zero-point terms. This kind missed four of its five marks against measurements, in r²SCAN+rVV10, one of them only for want of two rates. The barriers out of bilayer silica's cage for Ar, Kr and Xe are 1% under, 11% over and 22% over those that we infer from release temperatures on Ru (Zhong et al., Adv. Funct. Mater. 29, 1806583), so their rise from Ar to Xe is 57% too steep. Ten wells on graphene are 19% deeper in all than values scaled from graphite's, and neon's twice as deep. Three wells' heights are within 4%. Of twelve measured limits on rates through perfect sheets, ten are met, and for two we have no rate. We found no measured barrier for a known vacancy, boundary or hole, so those are unchecked. The search can miss a lower path or minimum. Eight random cases were searched again, harder and from another seed: seven gave the same within 2 meV, and one a top 16% higher. In cells 1.8 times as large, three cases on graphene and h-BN had tops and wells within 7%. The other functionals are at the main one's lattice constant, so part of their spread is strain. In graphene and h-BN, RPBE gains about 0.8 eV for each Å by which the sheet's bonds lengthen in all, which can be most of a low barrier, and rev-vdW-DF2 a third of that. On the chalcogenides that turns the relaxations' noise into up to 0.01 eV, or all of helium's well. "], "members": [{"member": "no defect", "r²SCAN+rVV10": -0.034, "HSE06+D3(BJ)": -0.065, "rev-vdW-DF2": -0.053, "RPBE+D3(0)": -0.069}, {"member": "one S vacancy in the upper face", "r²SCAN+rVV10": -0.069, "HSE06+D3(BJ)": -0.104, "rev-vdW-DF2": -0.081, "RPBE+D3(0)": -0.106}, {"member": "two S vacancies, one in each face and as close as they can be", "r²SCAN+rVV10": -0.067, "HSE06+D3(BJ)": -0.102, "rev-vdW-DF2": -0.078, "RPBE+D3(0)": -0.102}, {"member": "a vacancy of one W and three of its S neighbours (cut from the upper face)", "r²SCAN+rVV10": -0.063, "HSE06+D3(BJ)": -0.099, "rev-vdW-DF2": -0.072, "RPBE+D3(0)": -0.095}], "agreement": {"margin": 0.02, "all methods": {"on_each_member's_sign": {"agree": 4, "disagree": 0}, "on_each_pair's_order": {"agree": 2, "disagree": 0, "too_close_to_tell": 4}}, "HSE06+D3(BJ) against r²SCAN+rVV10": {"on_each_member's_sign": {"agree": 4, "disagree": 0}, "on_each_pair's_order": {"agree": 3, "disagree": 0, "too_close_to_tell": 3}, "mean_difference": -0.0342, "mean_absolute_difference_as_percent_of_the_mean_size": 58.8, "mean_absolute_difference_in_changes_between_members_as_percent_of_their_mean_size": null}, "rev-vdW-DF2 against r²SCAN+rVV10": {"on_each_member's_sign": {"agree": 4, "disagree": 0}, "on_each_pair's_order": {"agree": 2, "disagree": 0, "too_close_to_tell": 4}, "mean_difference": -0.0127, "mean_absolute_difference_as_percent_of_the_mean_size": 21.9, "mean_absolute_difference_in_changes_between_members_as_percent_of_their_mean_size": null}, "RPBE+D3(0) against r²SCAN+rVV10": {"on_each_member's_sign": {"agree": 4, "disagree": 0}, "on_each_pair's_order": {"agree": 3, "disagree": 0, "too_close_to_tell": 3}, "mean_difference": -0.0347, "mean_absolute_difference_as_percent_of_the_mean_size": 59.7, "mean_absolute_difference_in_changes_between_members_as_percent_of_their_mean_size": null}}}]}